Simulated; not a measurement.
{"formula": "Ga(SO4)F", "space_group": "P-1", "property": "electric field gradients and quadrupole couplings", "method": {"name": "r²SCAN", "program": "dft", "known_error": "In our tests on 74 crystals, 83 quadrupole couplings of various elements lay typically 10% from the measured ones, and within 25% four times in five, though small ones can be far off."}, "notes": ["The gradients are for atoms at rest. Vzz is the tensor's principal value of largest size. A coupling is the size of eQVzz/h, for the isotope's tabulated quadrupole moment Q (Stone, IAEA, INDC(NDS)-0833, 2021). A site's number counts its element's sites in the structure's order.", "The remaining notes are on the crystal's structure and ground state.", "The gap in r²SCAN is typically 20 to 30% too narrow, by our tests."], "caution": "Some of these results are doubtful; see the notes after them.", "values": {"sites": {"Ga1": {"Vzz_1e21_V_per_m2": 1.74, "asymmetry": 0.26, "Vzz_axis": "at 56° to its shortest bond (to F)", "isotope": "69Ga", "quadrupole_coupling_size_MHz": 7.19, "highest_NQR_line_MHz": 3.63}, "Ga2": {"Vzz_1e21_V_per_m2": -2.51, "asymmetry": 0.67, "Vzz_axis": "at 67° to its shortest bond (to F)", "isotope": "69Ga", "quadrupole_coupling_size_MHz": 10.4, "highest_NQR_line_MHz": 5.56}, "S": {"Vzz_1e21_V_per_m2": 0.9, "asymmetry": 0.86, "isotope": "33S", "quadrupole_coupling_size_MHz": 1.51, "highest_NQR_line_MHz": 0.844}, "O1": {"Vzz_1e21_V_per_m2": 15.5, "asymmetry": 0.16, "isotope": "17O", "quadrupole_coupling_size_MHz": 9.62, "highest_NQR_line_MHz": 2.87}, "O2": {"Vzz_1e21_V_per_m2": 15.1, "asymmetry": 0.2, "isotope": "17O", "quadrupole_coupling_size_MHz": 9.33, "highest_NQR_line_MHz": 2.78}, "O3": {"Vzz_1e21_V_per_m2": 15.1, "asymmetry": 0.22, "isotope": "17O", "quadrupole_coupling_size_MHz": 9.37, "highest_NQR_line_MHz": 2.78}, "O4": {"Vzz_1e21_V_per_m2": 14.7, "asymmetry": 0.27, "isotope": "17O", "quadrupole_coupling_size_MHz": 9.12, "highest_NQR_line_MHz": 2.7}, "F": {"Vzz_1e21_V_per_m2": 14.2, "asymmetry": 0.31}}}, "structure": {"cell": {"a": 5.101, "b": 5.053, "c": 7.24, "alpha": 67.61, "beta": 68.44, "gamma": 83.83}, "sites": [["Ga", "1a", 0, 0, 0], ["Ga", "1g", 0, 0.5, 0.5], ["S", "2i", 0.3595, 0.0698, 0.2616], ["O", "2i", 0.2403, 0.2016, 0.4229], ["O", "2i", 0.2159, 0.1703, 0.1045], ["O", "2i", 0.3392, 0.8433, 0.8468], ["O", "2i", 0.3325, 0.7541, 0.369], ["F", "2i", 0.0627, 0.351, 0.7628]], "relaxed_in": "r²SCAN", "starting_structure": "a calculated one from the Open Quantum Materials Database"}, "ground_state": {"method": "r²SCAN", "program": "dft", "energy_above_hull_meV_per_atom": 0, "magnetic_order": "none"}, "notes_on_the_results": {"notes": ["By Löwdin's projections, Ga1's p orbital along the axis of Vzz holds 0.38 electrons, and the two across it 0.39 each on average; Ga2's p orbital along the axis of Vzz holds 0.41 electrons, and the two across it 0.38 each on average. These counts move charge from anions to cations, so they compare only between sites with like neighbours, and to about 0.03 electron. In our tests an imbalance of under 0.2 electron followed the gradient poorly.", "Where the asymmetry is near 1, Vzz's sign and axis say little."]}, "run_times": {"this_property": ["r²SCAN single point with electric field gradients (14 atoms, 280 k-points): 10 s on 16 vCPUs (AMD EPYC).", "r²SCAN single point (14 atoms, 280 k-points): 9 s on 16 vCPUs (AMD EPYC).", "Together these used 5.1 vCPU-minutes."]}}